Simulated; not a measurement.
{"formula": "Sr4Ag3Al", "space_group": "Pmm2", "property": "electric field gradients and quadrupole couplings", "method": {"name": "r²SCAN", "program": "dft", "known_error": "In our tests on 74 crystals, 83 quadrupole couplings of various elements lay typically 10% from the measured ones, and within 25% four times in five, though small ones can be far off."}, "notes": ["The gradients are for atoms at rest. Vzz is the tensor's principal value of largest size. A coupling is the size of eQVzz/h, for the isotope's tabulated quadrupole moment Q (Stone, IAEA, INDC(NDS)-0833, 2021). A site's number counts its element's sites in the structure's order."], "caution": "Some of these results are doubtful; see the notes after them.", "structure": {"cell": {"a": 4.53, "b": 4.75, "c": 11.984}, "sites": [["Sr", "1a", 0, 0, 0], ["Sr", "1b", 0, 0.5, 0.2882], ["Sr", "1c", 0.5, 0, 0.5034], ["Sr", "1d", 0.5, 0.5, 0.7833], ["Ag", "1a", 0, 0, 0.7087], ["Ag", "1b", 0, 0.5, 0.576], ["Ag", "1c", 0.5, 0, 0.1973], ["Al", "1d", 0.5, 0.5, 0.0838]], "relaxed_in": "r²SCAN", "starting_structure": "a calculated one from the Alexandria database"}, "values": {"sites": {"Sr1": {"Vzz_1e21_V_per_m2": 2.27, "asymmetry": 0.12, "isotope": "87Sr", "quadrupole_coupling_size_MHz": 16.8, "highest_NQR_line_MHz": 2.79}, "Sr2": {"Vzz_1e21_V_per_m2": 1.02, "asymmetry": 0.88, "isotope": "87Sr", "quadrupole_coupling_size_MHz": 7.52, "highest_NQR_line_MHz": 1.17}, "Sr3": {"Vzz_1e21_V_per_m2": -1.86, "asymmetry": 0.73, "isotope": "87Sr", "quadrupole_coupling_size_MHz": 13.8, "highest_NQR_line_MHz": 2.19}, "Sr4": {"Vzz_1e21_V_per_m2": 0.31, "asymmetry": 0.47, "isotope": "87Sr", "quadrupole_coupling_size_MHz": 2.28, "highest_NQR_line_MHz": 0.373}, "Ag1": {"Vzz_1e21_V_per_m2": 5.08, "asymmetry": 0.9}, "Ag2": {"Vzz_1e21_V_per_m2": 4.95, "asymmetry": 0.82}, "Ag3": {"Vzz_1e21_V_per_m2": -11.3, "asymmetry": 0.77}, "Al": {"Vzz_1e21_V_per_m2": 1.59, "asymmetry": 0.6, "Vzz_axis": "along a", "isotope": "27Al", "quadrupole_coupling_size_MHz": 5.65, "highest_NQR_line_MHz": 1.6}}}, "ground_state": {"method": "r²SCAN", "program": "dft", "energy_above_hull_meV_per_atom": 36, "magnetic_order": "none"}, "notes_on_the_results": {"notes": ["By Löwdin's projections, Al's p orbital along the axis of Vzz holds 0.76 electrons, and the two across it 0.89 each on average. These counts move charge from anions to cations, so they compare only between sites with like neighbours, and to about 0.03 electron. In our tests an imbalance of under 0.2 electron followed the gradient poorly.", "At Sr1, Sr2, Sr3, Sr4, Ag1, Ag2 and Ag3, a coarser mesh of k-points may change the gradient by up to a quarter, or by 0.04 × 10²¹ V/m² where it is small.", "Where the asymmetry is near 1, Vzz's sign and axis say little."]}, "run_times": {"this_property": ["r²SCAN single point with electric field gradients, 2 runs (8 atoms): 16 s (720 k-points) and 32 s (1,560 k-points) on 16 vCPUs (AMD EPYC).", "r²SCAN single point (8 atoms, 336 k-points, spin-polarised): 47 s on 16 vCPUs (AMD EPYC).", "Together these used 25 vCPU-minutes."]}}